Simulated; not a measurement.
{"material": "amorphous Hf₂P₂O₉ on GaSb", "family": "amorphous insulators on silicon, germanium and other cubic channels", "design": {"channel": "GaSb", "host": "Hf", "guest": "P", "share": 0.5, "nitrogen": 0}, "what": "one cell of amorphous Hf₂P₂O₉", "formula": "Hf16O72P16", "method": "Quenched from the melt with the learned potential PET-MAD, which also gave the vibrations, and relaxed with its cell in r²SCAN (our DFT code). The gap with vibrations is from one snapshot, so its difference from the gap at rest is noisy. A gap is at Γ. It passes over one filled level for every 20 anions, and up to as many empty ones that are spread over fewer than ten atoms. The optical permittivity is from r²SCAN in VASP.", "check_against_measurements": {"summary": "This method failed its check, against internal photoemission from one group on 12 channels and photoemission from seven groups on silicon. Between channels, a change in the insulator's conduction edge over the channel's valence edge was 0.68 eV off (root mean square), where 0.5 was allowed and predicting no change gives 0.70. A change of insulator was 0.69 eV off for electrons, against 0.64, and 0.87 for holes, against 0.92. Without silica, both were about twice as far off as predicting no change. Against internal photoemission, the conduction edges of insulators other than silica lay 0.5 eV too low on silicon, on average, and 0.5 eV too high on germanium. Barriers for holes were 0.7 eV too high on average, and Al₂O₃'s and HfO₂'s on silicon 0.9 to 2.3 eV too high. Nine of the alloy channels weren't compared, SiGe among them. The channel's gap, which the barrier for electrons subtracts, is unchecked, as are the density, the permittivity and the bonds.", "properties": {}}, "caveats": ["By our own rule, a cell is partly crystallised if its cations' strongest Bragg peak is over half a perfect crystal's. Glassy ones have 0.15 to 0.4 of it, and some lie between.", "The hybrid's gaps of these glasses can miss those of real films by about 2 eV either way. Silica's is 9.9 eV against a measured 8.9 (Afanas'ev and Stesmans, 2000)."], "quench_ps": 13.8, "partly_crystallised": false, "density_g_cm3": 4.19, "optical_permittivity_zz": 2.48, "gap_ev": {"r2scan": 5.365, "hse06": 6.46, "dielectric_dependent_pbe0": 8.755, "dielectric_dependent_pbe0_with_vibrations": 8.334}, "cations": {"Hf": {"anions_around": 5.5, "median_bond_angstrom": 2.051}, "P": {"anions_around": 4.0, "median_bond_angstrom": 1.532}}, "largest_force_left_ev_angstrom": 0.026, "structure_from_learned_potential": {"lattice_angstrom": [[12.147, 0.0, 0.0], [0.0, 12.147, 0.0], [0.0, 0.0, 12.147]], "sites_fractional": [["Hf", 0.9148, 0.7105, 0.9972], ["Hf", 0.3813, 0.0372, 0.4633], ["O", 0.7644, 0.2047, 0.7194], ["O", 0.1151, 0.9082, 0.9545], ["O", 0.0702, 0.6579, 0.9183], ["O", 0.8602, 0.2453, 0.2089], ["O", 0.0755, 0.9937, 0.143], ["P", 0.1103, 0.0443, 0.4327], ["O", 0.274, 0.2551, 0.6673], ["O", 0.6107, 0.0043, 0.1343], ["Hf", 0.9702, 0.1101, 0.204], ["O", 0.6937, 0.231, 0.0826], ["O", 0.2607, 0.7159, 0.3006], ["P", 0.6633, 0.9743, 0.7744], ["Hf", 0.7459, 0.9824, 0.0324], ["Hf", 0.2164, 0.797, 0.4321], ["O", 0.5763, 0.3775, 0.4007], ["O", 0.3993, 0.3115, 0.2635], ["O", 0.3669, 0.6354, 0.6134], ["O", 0.0224, 0.4253, 0.1461], ["O", 0.0132, 0.0889, 0.9414], ["Hf", 0.5156, 0.2344, 0.3393], ["P", 0.8307, 0.5176, 0.7973], ["O", 0.6385, 0.9443, 0.8904], ["P", 0.9148, 0.555, 0.4161], ["O", 0.945, 0.4635, 0.7812], ["O", 0.9037, 0.2667, 0.8745], ["P", 0.6408, 0.2066, 0.7394], ["O", 0.579, 0.627, 0.7083], ["O", 0.52, 0.8613, 0.2563], ["O", 0.3365, 0.8971, 0.3785], ["O", 0.6111, 0.253, 0.8516], ["O", 0.4213, 0.4311, 0.7408], ["O", 0.8004, 0.5673, 0.684], ["P", 0.3701, 0.7583, 0.6376], ["O", 0.8657, 0.622, 0.1196], ["P", 0.7344, 0.2665, 0.1973], ["P", 0.1743, 0.5925, 0.8954], ["O", 0.6706, 0.2026, 0.2848], ["O", 0.8269, 0.4075, 0.0225], ["O", 0.4953, 0.0655, 0.3032], ["O", 0.5989, 0.8889, 0.6989], ["P", 0.1073, 0.8874, 0.0866], ["P", 0.1035, 0.3342, 0.1127], ["O", 0.0523, 0.211, 0.7414], ["O", 0.1979, 0.0546, 0.8364], ["O", 0.5873, 0.5596, 0.4853], ["P", 0.3728, 0.6082, 0.0373], ["O", 0.0246, 0.7959, 0.0982], ["O", 0.0943, 0.3032, 0.9916], ["O", 0.0828, 0.2293, 0.1781], ["O", 0.0135, 0.6199, 0.3493], ["O", 0.5734, 0.26, 0.649], ["Hf", 0.8981, 0.1126, 0.8035], ["O", 0.847, 0.0251, 0.1495], ["Hf", 0.4279, 0.5897, 0.7683], ["P", 0.5071, 0.4775, 0.4335], ["O", 0.2173, 0.3786, 0.1405], ["O", 0.6708, 0.7984, 0.536], ["O", 0.4704, 0.8009, 0.5604], ["P", 0.5122, 0.9783, 0.2072], ["O", 0.5494, 0.9782, 0.5139], ["O", 0.1506, 0.4707, 0.877], ["Hf", 0.3209, 0.4478, 0.249], ["O", 0.0132, 0.4951, 0.4876], ["O", 0.3919, 0.5149, 0.1187], ["O", 0.598, 0.0819, 0.7383], ["O", 0.7887, 0.1064, 0.9285], ["O", 0.2246, 0.0864, 0.3996], ["Hf", 0.0429, 0.3436, 0.8397], ["P", 0.0879, 0.0099, 0.8793], ["P", 0.5765, 0.8727, 0.5715], ["O", 0.1839, 0.4847, 0.3564], ["O", 0.3146, 0.038, 0.6064], ["O", 0.4182, 0.4346, 0.5138], ["O", 0.8383, 0.6258, 0.4794], ["O", 0.0163, 0.0883, 0.3608], ["O", 0.437, 0.1959, 0.4772], ["O", 0.2537, 0.6295, 0.8082], ["O", 0.4434, 0.5292, 0.3387], ["O", 0.8648, 0.474, 0.3394], ["O", 0.1048, 0.9164, 0.4215], ["Hf", 0.1899, 0.1195, 0.6794], ["Hf", 0.3554, 0.8211, 0.2139], ["Hf", 0.7554, 0.2937, 0.9363], ["O", 0.2448, 0.6044, 0.0107], ["O", 0.821, 0.8423, 0.9949], ["O", 0.4016, 0.7157, 0.0932], ["O", 0.7826, 0.9851, 0.741], ["O", 0.2703, 0.8163, 0.5896], ["O", 0.221, 0.8541, 0.1206], ["O", 0.1612, 0.6434, 0.4935], ["Hf", 0.4169, 0.3182, 0.629], ["Hf", 0.8634, 0.4678, 0.1626], ["O", 0.0876, 0.0771, 0.5524], ["O", 0.7175, 0.3906, 0.2107], ["Hf", 0.6843, 0.6358, 0.592], ["O", 0.4011, 0.9752, 0.1469], ["P", 0.1091, 0.559, 0.4208], ["O", 0.8415, 0.6136, 0.8789], ["O", 0.402, 0.7761, 0.7549], ["O", 0.744, 0.4324, 0.8281], ["O", 0.4418, 0.5914, 0.9356], ["O", 0.0164, 0.9807, 0.778]]}, "structure_after_r2scan": {"lattice_angstrom": [[11.548, 0.367, 0.077], [0.367, 12.27, -0.413], [0.077, -0.413, 12.621]], "sites_fractional": [["Hf", 0.9016, 0.7106, 0.0065], ["Hf", 0.3937, 0.0323, 0.4599], ["O", 0.7626, 0.1995, 0.7244], ["O", 0.1423, 0.9134, 0.9398], ["O", 0.0607, 0.6321, 0.9441], ["O", 0.8654, 0.2598, 0.1934], ["O", 0.0954, 0.0017, 0.1267], ["P", 0.1103, 0.0542, 0.4251], ["O", 0.2688, 0.2539, 0.6671], ["O", 0.5987, 0.011, 0.1307], ["Hf", 0.9794, 0.1183, 0.1957], ["O", 0.6835, 0.2456, 0.0814], ["O", 0.249, 0.7287, 0.2881], ["P", 0.6523, 0.9826, 0.7813], ["Hf", 0.7389, 0.9958, 0.0295], ["Hf", 0.2199, 0.8041, 0.4283], ["O", 0.5805, 0.3649, 0.4152], ["O", 0.4126, 0.2999, 0.2601], ["O", 0.3545, 0.6381, 0.6225], ["O", 0.0219, 0.429, 0.1513], ["O", 0.0258, 0.092, 0.9333], ["Hf", 0.5235, 0.2255, 0.345], ["P", 0.8233, 0.5182, 0.8087], ["O", 0.6233, 0.9639, 0.8934], ["P", 0.9193, 0.5529, 0.4164], ["O", 0.9459, 0.4594, 0.8006], ["O", 0.8982, 0.2687, 0.8831], ["P", 0.6323, 0.2105, 0.744], ["O", 0.5745, 0.6342, 0.7172], ["O", 0.5317, 0.8552, 0.2357], ["O", 0.3518, 0.8858, 0.382], ["O", 0.5985, 0.2669, 0.8512], ["O", 0.4141, 0.4413, 0.7269], ["O", 0.8012, 0.5559, 0.6958], ["P", 0.3506, 0.7614, 0.6457], ["O", 0.8594, 0.6315, 0.1275], ["P", 0.7313, 0.2788, 0.1912], ["P", 0.1761, 0.5745, 0.9114], ["O", 0.6793, 0.207, 0.2722], ["O", 0.8107, 0.4209, 0.0305], ["O", 0.5076, 0.0547, 0.3121], ["O", 0.5849, 0.8965, 0.7098], ["P", 0.1191, 0.8928, 0.0636], ["P", 0.1087, 0.3345, 0.1126], ["O", 0.0458, 0.2034, 0.7449], ["O", 0.2128, 0.0492, 0.8169], ["O", 0.5788, 0.5502, 0.4998], ["P", 0.3904, 0.5896, 0.0371], ["O", 0.02, 0.8195, 0.0675], ["O", 0.0923, 0.3032, 0.9955], ["O", 0.0951, 0.2329, 0.1735], ["O", 0.0089, 0.6246, 0.3517], ["O", 0.5674, 0.2598, 0.6533], ["Hf", 0.8956, 0.1105, 0.8083], ["O", 0.8522, 0.0403, 0.1368], ["Hf", 0.419, 0.5956, 0.7711], ["P", 0.5022, 0.4692, 0.4407], ["O", 0.2294, 0.3749, 0.1316], ["O", 0.6747, 0.7834, 0.5598], ["O", 0.4619, 0.7987, 0.5776], ["P", 0.5098, 0.9744, 0.2082], ["O", 0.5554, 0.9607, 0.5216], ["O", 0.1664, 0.4537, 0.8797], ["Hf", 0.3425, 0.44, 0.2322], ["O", 0.0343, 0.4941, 0.4688], ["O", 0.4222, 0.4942, 0.106], ["O", 0.5858, 0.0906, 0.7443], ["O", 0.7839, 0.1121, 0.929], ["O", 0.2324, 0.0842, 0.3945], ["Hf", 0.0453, 0.3353, 0.8484], ["P", 0.1036, 0.0085, 0.867], ["P", 0.5722, 0.8642, 0.5878], ["O", 0.1979, 0.4916, 0.3294], ["O", 0.3192, 0.0302, 0.5951], ["O", 0.4002, 0.4335, 0.5077], ["O", 0.8416, 0.6157, 0.4953], ["O", 0.0178, 0.0987, 0.3496], ["O", 0.4397, 0.1927, 0.4789], ["O", 0.2451, 0.6265, 0.8288], ["O", 0.4501, 0.5174, 0.342], ["O", 0.8642, 0.4783, 0.3378], ["O", 0.1031, 0.9273, 0.4161], ["Hf", 0.1901, 0.1187, 0.6708], ["Hf", 0.3556, 0.8157, 0.2082], ["Hf", 0.743, 0.307, 0.9416], ["O", 0.2543, 0.5848, 0.0192], ["O", 0.8008, 0.8457, 0.0001], ["O", 0.4153, 0.6934, 0.1027], ["O", 0.7785, 0.982, 0.749], ["O", 0.2509, 0.8187, 0.5897], ["O", 0.231, 0.8379, 0.0981], ["O", 0.1775, 0.647, 0.4742], ["Hf", 0.4072, 0.3221, 0.6196], ["Hf", 0.8537, 0.4794, 0.1665], ["O", 0.0838, 0.0958, 0.5407], ["O", 0.7049, 0.4011, 0.2169], ["Hf", 0.6834, 0.6241, 0.603], ["O", 0.385, 0.9777, 0.1682], ["P", 0.1217, 0.5644, 0.404], ["O", 0.8262, 0.6193, 0.8867], ["O", 0.3721, 0.7848, 0.7608], ["O", 0.7333, 0.4391, 0.8374], ["O", 0.4538, 0.5804, 0.9318], ["O", 0.0229, 0.9743, 0.7753]]}, "run_times": ["r²SCAN and HSE06 on the channel's crystal in our DFT code (8 atoms): 64 s on 16 vCPUs (AMD EPYC).", "melt, quench and vibrations of the glass with PET-MAD, 6 runs (104 atoms): 1,494 to 1,848 s each on 4 vCPUs (AMD EPYC).", "r²SCAN relaxation of the glass in our DFT code, 6 runs (104 atoms): 165 to 645 s each on 16 vCPUs (AMD EPYC, Intel Xeon).", "levels of the glass in our DFT code, once with HSE06 and twice with dielectric-dependent PBE0, 6 runs (104 atoms): 415 to 674 s each on 16 vCPUs (AMD EPYC, Intel Xeon).", "melt and quench of the insulator on the channel with PET-MAD, 10 runs (256 atoms): 584 to 1,584 s each on 16 vCPUs (AMD EPYC, Intel Xeon).", "r²SCAN relaxation of the stack in our DFT code, 10 runs (256 atoms): 396 to 1,062 s each on 16 vCPUs (AMD EPYC, Intel Xeon)."]}